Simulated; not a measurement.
{"formula": "CaTe2O5", "space_group": "P2_1/c", "property": "doping limits", "method": {"name": "r²SCAN supercells of the charged native defects, at one k-point, corrected for their size, and set against HSE06's band edges", "program": "VASP 6.6.1, with our DFT code for the band edges and the permittivity, and pydefect 0.10.1 for the correction", "known_error": "Where two crystals' limits differed by 0.75 eV or more, the one with the lower value had reached the higher measured carrier density in 26 of 26 p-type pairs, mostly against three oxides, and 36 of 47 n-type ones, and in wide gaps the limits can be too hopeful by 0.7 eV or more."}, "notes": ["The limits are from vacancies of Ca, Te and O; interstitial Ca, Te and O; the antisites O on Ca, O on Te, Ca on O, Te on O, Te on Ca and Ca on Te. Of the sites of O, only three were calculated. Net charges are in brackets, with any spin. With its electrons paired, each is taken at its usual charges, or, if it has none, at growing charges of both signs, up to one that is too great for it, and beyond 4 only as far as its ions' full charges lead. Unpaired electrons are tried where one of those states has a level for them. A listed state needn't be the defect's stable one anywhere in the gap, and at a high charge may include carriers that the host traps beside it. The supercell has 64 atoms, and its images lie 11.1 Å apart. There, at one mean-value k-point, away from Γ, VASP relaxed 129 defect structures with PBEsol, and then, with r²SCAN, each defect's best at each charge that it held. A relaxation stops, often at its first step in the second functional, once it is predicted to gain under 4 meV more in the first or 8 meV in the second, and that gain is counted. One that runs out of steps may have up to 50 meV left. The size correction (after Kumagai and Oba) uses a static permittivity of 8.5 to 19.4 by axis.", "A limit is the Fermi level at which the first of these native defects costs nothing, and says nothing of whether a dopant dissolves or is shallow.", "The remaining notes are on the crystal's structure and ground state.", "The gap in r²SCAN is typically 20 to 30% too narrow, by our tests."], "caution": "Some of these results are doubtful; see the notes after them.", "values": {"host_band_gap_eV": 4.72, "p_type_limit_above_valence_band_eV": 1.41, "n_type_limit_below_conduction_band_eV": 1.31, "growth_for_these_limits": "the best for each doping"}, "structure": {"cell": {"a": 9.469, "b": 5.735, "c": 11.093, "beta": 114.76}, "sites": [["Ca", "4e", 0.0221, 0.2012, 0.1396], ["Te", "4e", 0.2612, 0.6809, 0.2215], ["Te", "4e", 0.3492, 0.143, 0.4901], ["O", "4e", 0.1171, 0.6428, 0.5866], ["O", "4e", 0.1391, 0.511, 0.2855], ["O", "4e", 0.2043, 0.522, 0.8453], ["O", "4e", 0.2253, 0.0883, 0.5977], ["O", "4e", 0.4779, 0.6066, 0.0909]], "relaxed_in": "r²SCAN", "starting_structure": "a measured one from the Crystallography Open Database"}, "ground_state": {"method": "r²SCAN", "program": "our DFT code", "energy_above_hull_meV_per_atom": 0, "magnetic_order": "none"}, "notes_on_the_results": {"notes": ["Aligned by the mean electrostatic potential, HSE06's valence-band top lies 0.56 eV below r²SCAN's, and its conduction-band bottom 0.28 eV above r²SCAN's, whose gap is 3.87 eV with the supercell's settings. These values leave out spin–orbit coupling, which hardly changes the ground state's gap. The chemical potentials are bounded by the crystal's competing phases, calculated in our DFT code with r²SCAN at 0 K, and by O₂ at 1000 K and 1 bar, with free energies from CODATA and the NIST-JANAF tables. Any lower form of its own formula is ignored.", "p-type limit: 1.41 eV, counted from the valence-band top into the gap. With the Fermi level there, the O vacancy (2+) costs nothing. This is in the growth that favours p-type doping most, with chemical potentials, counted from the elements at 0 K, of −6.15 eV for Ca, −1.20 eV for Te and −1.10 eV for O, in equilibrium with O₂ gas at 1000 K and 1 bar and solid Ca₂Te₃O₈ (structure by analogy).", "In that growth, with the Fermi level at the valence-band top, the formation energies, in the order in which the donors would pin it, are −2.82 eV for the O vacancy (2+), −2.25 eV for Te on Ca (2+), −3.81 eV for Te on Ca (4+), −2.86 eV for Te on Ca (3+, spin 1/2), −3.46 eV for Ca on O (4+), −2.68 eV for interstitial Te (4+), −1.31 eV for interstitial Ca (2+), −2.80 eV for interstitial Te (5+, spin 1/2), −3.08 eV for interstitial Te (6+), −1.84 eV for Te on O (4+), −1.09 eV for Ca on O (3+, spin 1/2), −0.78 eV for interstitial Te (3+, spin 1/2), −0.70 eV for Te on O (3+, spin 1/2), 0.03 eV for Te on O (2+), 0.20 eV for the O vacancy (+, spin 1/2), 0.74 eV for Ca on O (2+), 2.87 eV for O on Te (4+), 0.75 eV for Te on Ca (+, spin 1/2), 1.98 eV for Te on O (+, spin 1/2), 4.05 eV for O on Ca (2+), 2.44 eV for interstitial Ca (+, spin 1/2), 4.32 eV for Ca on O (+, spin 1/2) and 4.70 eV for O on Ca (+, spin 1/2). For O on Ca (4+), O on Te (2+), a lower form of O on Te (4+), O on Te (+), O on Te (3+), Te on O (6+), Te on O (7+) and Te on O (5+) there is only a rough estimate from PBEsol, by which each would pin the Fermi level later. Around the O vacancy (2+), its 2 nearest Te (at first 1.91 to 2.18 Å away) move by 0.1 to 0.5 Å outwards.", "n-type limit: 1.31 eV, counted from the conduction-band bottom into the gap. With the Fermi level there, interstitial O (2−) costs nothing. This is in the growth that favours n-type doping most, with chemical potentials, counted from the elements at 0 K, of −5.55 eV for Ca, 0.00 eV for Te and −1.70 eV for O, in equilibrium with elemental Te and solid Ca₂Te₃O₈ (structure by analogy). The limit depends on how stable solid Ca₂Te₃O₈ really is, for which only a predicted structure was used.", "In that growth, with the Fermi level at the conduction-band bottom, the formation energies, in the order in which the acceptors would pin it, are −2.62 eV for interstitial O (2−), −2.54 eV for Ca on Te (2−), −4.18 eV for the Te vacancy (4−), −3.21 eV for O on Ca (4−), −4.80 eV for O on Te (6−), −1.54 eV for the Ca vacancy (2−), −3.44 eV for O on Te (5−, spin 1/2), −1.79 eV for the Te vacancy (3−, spin 1/2), −1.84 eV for Te on O (5−, spin 1/2), −1.46 eV for O on Te (4−), −1.10 eV for Te on O (3−, spin 1/2), −1.38 eV for Te on O (4−), −1.03 eV for O on Ca (3−, spin 1/2), −0.54 eV for Te on O (2−), −0.15 eV for interstitial O (−, spin 1/2), 0.30 eV for O on Te (3−, spin 1/2), 0.55 eV for Te on O (−, spin 1/2), 0.57 eV for Ca on Te (−, spin 1/2), 1.68 eV for O on Ca (2−), 2.52 eV for O on Te (2−), 1.98 eV for the Ca vacancy (−, spin 1/2), 4.34 eV for O on Te (−, spin 1/2) and 4.37 eV for O on Ca (−, spin 1/2). For Ca on O (2−) and Ca on O (4−) there is only a rough estimate from PBEsol, by which each would pin the Fermi level later. Interstitial O (2−) has 1 Te at 1.86 Å.", "HSE06 often falls short in a gap this wide. DD-RSH-CAM, a hybrid whose exact exchange follows the crystal's screening in r²SCAN, puts the band edges 6.2 eV apart, by our DFT code and without spin–orbit coupling. In oxides that is often 0.5 eV or more too wide. With its edges in place of HSE06's, the same defects would give a p-type limit of 2.38 eV and an n-type limit of 1.82 eV. In our tests on four oxides and nitrides, published n-type limits lay within about 0.2 eV of DD-RSH-CAM's, and three p-type ones between the two hybrids'.", "O on Ca (3+) is left out, since it doesn't hold that charge here, and takes electrons from the valence band or from distant atoms. Whether a defect holds a charge was tested only in PBEsol or r²SCAN, so a state that is left out might be held with the Fermi level between r²SCAN's band edge and HSE06's."]}, "run_times": {"this_property": ["Our DFT code, r²SCAN single point (32 atoms, 16 k-points): 23 s on 4 vCPUs (Intel Xeon 6975P-C).", "Our DFT code, HSE06 single point with band energies (32 atoms, 12 k-points, bands at 1 k-point): 3.1 min on 16 vCPUs (AMD EPYC).", "Our DFT code, r²SCAN single point with band energies (32 atoms, 45 k-points, bands at 4 k-points): 37 s on 16 vCPUs (Intel Xeon).", "Our DFT code, r²SCAN DFPT Γ-point phonons, permittivity and Born charges with their ground state (32 atoms, 16 k-points, further k-points of its own for the field's response): 2.4 min on 16 vCPUs (Intel Xeon).", "pydefect, finite-size charge corrections, 178 runs: 1 to 4 s each on 4 vCPUs, summing to 6.5 min.", "Our DFT code, r²SCAN DFPT permittivity and Born charges with their ground state (32 atoms, 16 k-points, further k-points of its own for the field's response): 33 s on 16 vCPUs (AMD EPYC).", "Our DFT code, RPA@r²SCAN dielectric matrix at one q-point with its ground state (32 atoms, 2 k-points, 2,282 empty bands, 100 eV screening cutoff): 6.0 min on 16 vCPUs (Intel Xeon).", "Our DFT code, DD-RSH-CAM single point (32 atoms, 12 k-points): 1.8 min on 16 vCPUs (Intel Xeon 6975P-C).", "Our DFT code, DD-RSH-CAM's screened stand-in single point with band energies (32 atoms, 12 k-points, bands at 1 k-point): 2.0 min on 16 vCPUs (AMD EPYC).", "Its runs, timed or not, include those on the perfect crystal, and any on an element, but not those behind its hull of competing phases."]}}